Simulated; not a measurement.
{"formula": "HfTiMoZn", "space_group": "P4mm", "property": "optical response and colour of a metal", "method": {"name": "r²SCAN", "program": "dft", "known_error": "In our tests on 21 metals, its reflectance near 633 nm missed the measured one by 4 percentage points in the median, but by 19 to 28 in copper, TiN and AuAl₂, and in an earlier test by 38 in VN."}, "notes": ["The spectrum is that of independent particles, without local fields or spin–orbit coupling. The free electrons' damping isn't calculated, but taken as 0.1 eV. The transitions between bands are smeared by 0.1 eV, and their lifetimes, which would smooth peaks and dips, are left out.", "A reflectance is a flat surface's at normal incidence, and the colour is that of its mirror reflection in daylight. They and ε are means over polarisations. The film is free-standing and has that mean ε, and the sunlight is AM1.5G. The sphere is far smaller than the wavelength, and a value for a range is a mean over photon energy. The dip is the lowest clear local minimum from 390 to 750 nm, and its place is only rough.", "The lowest plasmon is taken as the first energy at which ε₁ rises through zero with an ε₂ under 2, or under 5 if that zero is sharp. The strongest peak of energy loss can lie far higher. Over 8 eV ε₁ often grazes zero, so the plasmon can be many eV wide, and another zero could have counted. Its energy hasn't been tested against measurement."], "values": {"unscreened_plasma_energy_of_free_electrons_eV": 4.49, "least_unscreened_plasma_energy_over_polarisations_eV": 3.7, "polarisation_of_plasmon_and_onset": "across c", "lowest_plasmon_eV": 18.09, "interband_onset_eV": null, "reflectance_percent": {"450 nm": 52, "550 nm": 47, "633 nm": 48, "650 nm": 50}, "permittivity_at_633_nm": {"ε1": 3.5, "ε2": 16}, "dip_in_reflectance": {"wavelength_nm": 600, "reflectance_percent": 46}, "interband_ε2": {"0.5 eV": 84, "0.75 eV": 34, "1 eV": 21, "1.25 eV": 21, "1.5 eV": 21, "2 eV": 16, "3 eV": 24, "5 eV": 10}, "colour_CIELAB": {"L*": 74, "a*": 2, "b*": -5, "C*": 5}, "sunlight_absorbed_by_an_opaque_piece_percent": 44, "daylight_through_a_10_nm_film_percent": 25, "width_of_hyperbolic_range_eV": 0.0, "absorption_of_a_small_sphere_in_water_um2_per_um3": {"400 to 700 nm": 11, "700 to 1350 nm": 5.9}, "mean_interband_ε2_from_800_to_2500_nm": 30}, "structure": {"cell": {"a": 3.29, "c": 6.266}, "sites": [["Hf", "1a", 0, 0, 0], ["Ti", "1a", 0, 0, 0.4784], ["Mo", "1b", 0.5, 0.5, 0.2551], ["Zn", "1b", 0.5, 0.5, 0.7224]], "relaxed_in": "r²SCAN", "starting_structure": "a calculated one from the Alexandria database"}, "ground_state": {"method": "r²SCAN", "program": "dft", "energy_above_hull_meV_per_atom": 14, "magnetic_order": "none"}, "notes_on_the_results": {"notes": ["The free electrons' plasma energy is 4.49 eV (4.8 across c and 3.7 along c). The plasmon is given for light polarised across c, where the crystal conducts best. That polarisation's ε₁ first rises through zero at 1.28 eV, but with an ε₂ of 22 that is too damped to count as a plasmon. The lowest zero that is sharp, or has little loss, is the plasmon at 18.09 eV.", "Up to 8 eV, the mean ε₂ of the transitions between bands has a local peak of 26 at 2.9 eV. For light polarised across c, the ε₂ of the transitions between bands is already over 1 at 0.3 eV, the lowest energy that is looked at, so no onset is given. A clear window, in which it stays under 1 just above the plasmon, is looked for only where the plasmon lies under 5 eV.", "At 633 nm, depending on the polarisation, it reflects 49% across c and 45% along c, a contrast of 5 points by the unrounded values.", "The absorption of a small sphere of it in water has no strong, clear peak between 0.5 and 5 eV, but rises to 50 μm² per μm³ by 5 eV. The sphere's plasmon needs ε₁ near −3.5 and a small ε₂.", "From 1.70 eV to 1.93 eV, ε₁ is negative for one polarisation and positive for another, and that is the widest of several such stretches. But to count as hyperbolic it has to be larger in size than ε₂ in both, and no such range is 0.05 eV wide. Within that stretch it comes nearest at 1.84 eV, where ε is −2.9 + 19i across c and 5.6 + 17i along c."]}, "run_times": {"this_property": ["r²SCAN single point with independent-particle optics (4 atoms, 968 k-points, 484-point k-mesh for the optics, 69 bands, k·p interpolation between the k-points): 46 s on 4 vCPUs (AMD EPYC)."]}}